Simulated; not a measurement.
{"formula": "CdTe", "space_group": "F-43m", "property": "relaxed structure and ground state", "method": {"name": "r²SCAN+D4", "program": "dft", "in_general": "The crystal is relaxed with density functional theory in a plane-wave PAW code, using r²SCAN+D4, with spin. That is r²SCAN, a meta-GGA functional, with the D4 correction for dispersion forces. DFT starts from a learned potential's guess (PET-MAD or PET-OMat) where that lies near the starting structure, and from the starting structure too where the guess goes far. A few collinear magnetic orders are tried wherever a moment survives, and the relaxation keeps the starting symmetry unless such an order lowers it. All this is at 0 K, for perfectly ordered crystals, without zero-point energy, spin–orbit coupling or a Hubbard U. D4 adds an attraction between pairs of atoms, whose strength goes by their elements, their numbers of neighbours and their estimated charges, and a term for triples. For many elements the pairs' strength can change abruptly with the number of neighbours, which put steps of up to 40 meV per atom in the energies of their measured crystals as we scaled the cells. Such steps turned up with Be, Na, Mg, K, Ca, Cr, Mn, Fe, Co, Ni, Rb, Sr, Tc, Ru, Pd, In, Sn, Cs, Ba, Eu, Re, Os, Tl and Pb, though seldom with some of them. Smaller ones, of up to about 7 meV per atom, also turned up with some of the other elements, most often Mo and W.", "caveats": ["Spin–orbit coupling, which is left out, may narrow this gap. In our tests on 257 tellurides, pooled over methods from PBE and r²SCAN to hybrids and G₀W₀, it took 0.2 eV off the gap in the median, and up to 0.6."]}, "structure": {"cell": {"a": 6.532}, "sites": [["Cd", "4a", 0, 0, 0], ["Te", "4c", 0.25, 0.25, 0.25]], "relaxed_in": "r²SCAN+D4", "starting_structure": "a measured one from the Crystallography Open Database", "before_relaxation": {"space_group": "F-43m", "cell": {"a": 6.48}, "sites": [["Cd", "4a", 0, 0, 0], ["Te", "4c", 0.25, 0.25, 0.25]]}}, "values": {"volume_Å3_per_atom": 34.84, "density_g_per_cm3": 5.72, "formation_energy_eV_per_atom": -0.545, "band_gap_eV": 1.2, "least_direct_gap_eV": 1.2, "magnetic_order": "none"}, "measured": ["Measured at an unlisted temperature: a = 6.480 Å (Wyckoff, Crystal Structures, volume 1, 1963; COD 9008840). The relaxed volume is 2.4% larger."], "notes_on_the_results": {"notes": ["Relaxed CdTe: space group F-43m, 2 atoms in the primitive cell, 34.84 Å³ per atom, 5.72 g/cm³", "Neighbours: Cd has 4 Te at 2.83 Å [CdTe₄ tetrahedron]. Te has 4 Cd at 2.83 Å.", "Formation energy: −0.545 eV per atom, from hcp Cd (space group P6_3/mmc) and trigonal Te (space group P3_121).", "Magnetism: no moments survive from a start with parallel spins.", "Band gap (r²SCAN+D4): 1.20 eV, direct, at Γ. Spin–orbit coupling, which is left out, may narrow this gap. In our tests on 257 tellurides, pooled over methods from PBE and r²SCAN to hybrids and G₀W₀, it took 0.2 eV off the gap in the median, and up to 0.6."]}, "run_times": {"this_calculation": ["r²SCAN+D4 single point, 2 runs (2 atoms): 2 s (8×8×8 k-mesh) and 7 s (5×5×5 k-mesh, spin-polarised) on 4 vCPUs (Intel Xeon).", "r²SCAN+D4 relaxation (2 atoms, 5×5×5 k-mesh, 6 steps): 7 s on 4 vCPUs (Intel Xeon).", "r²SCAN+D4 single point with band energies, 2 runs (2 atoms, 5×5×5 k-mesh): 1 s (bands at 2 k-points) and 2 s (bands at 47 k-points) on 4 vCPUs (Intel Xeon).", "Together these used 76 vCPU-seconds."]}}